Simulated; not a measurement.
{"formula": "Mn2RhCu", "space_group": "Pmm2", "property": "optical response and colour of a metal", "method": {"name": "r²SCAN", "program": "dft", "known_error": "In our tests on 21 metals, its reflectance near 633 nm missed the measured one by 4 percentage points in the median, but by 19 to 28 in copper, TiN and AuAl₂, and in an earlier test by 38 in VN."}, "notes": ["The spectrum is that of independent particles, without local fields or spin–orbit coupling. The free electrons' damping isn't calculated, but taken as 0.1 eV. The transitions between bands are smeared by 0.1 eV, and their lifetimes, which would smooth peaks and dips, are left out.", "A reflectance is a flat surface's at normal incidence, and the colour is that of its mirror reflection in daylight. They and ε are means over polarisations. The film is free-standing and has that mean ε, and the sunlight is AM1.5G. The sphere is far smaller than the wavelength, and a value for a range is a mean over photon energy. The dip is the lowest clear local minimum from 390 to 750 nm, and its place is only rough.", "r²SCAN puts the filled d bands of Cu too high, so any transitions from them begin too low, in a true metal by some tenths of an eV. These are the figures of the magnetic order that is given, and can change much with that order. The plasma energy and colour can be far off if the moments are false.", "The lowest plasmon is taken as the first energy at which ε₁ rises through zero with an ε₂ under 2, or under 5 if that zero is sharp. The strongest peak of energy loss can lie far higher. Over 8 eV ε₁ often grazes zero, so the plasmon can be many eV wide, and another zero could have counted. Its energy hasn't been tested against measurement.", "The remaining notes are on the crystal's structure and ground state.", "r²SCAN can give a metal moments that are too large, or that the real one lacks, and can choose the wrong order.", "r²SCAN's large moments on Mn made several metals' volumes over 5% too large in our tests."], "caution": "The crystal's structure or ground state is in some doubt; see the notes after the results.", "structure": {"cell": {"a": 2.896, "b": 3.494, "c": 5.329}, "sites": [["Mn", "1a", 0, 0, 0], ["Mn", "1d", 0.5, 0.5, 0.2695], ["Rh", "1a", 0, 0, 0.5163], ["Cu", "1d", 0.5, 0.5, 0.7676]], "relaxed_in": "r²SCAN", "starting_structure": "a calculated one from the Alexandria database"}, "values": {"unscreened_plasma_energy_of_free_electrons_eV": 3.32, "least_unscreened_plasma_energy_over_polarisations_eV": 2.57, "polarisation_of_plasmon_and_onset": "along b", "lowest_plasmon_eV": 11.06, "interband_onset_eV": null, "reflectance_percent": {"450 nm": 55, "550 nm": 57, "633 nm": 57, "650 nm": 58}, "permittivity_at_633_nm": {"ε1": 3.5, "ε2": 26}, "dip_in_reflectance": {"wavelength_nm": 460, "reflectance_percent": 55}, "interband_ε2": {"0.5 eV": 43, "0.75 eV": 39, "1 eV": 36, "1.25 eV": 32, "1.5 eV": 31, "2 eV": 26, "3 eV": 20, "5 eV": 7.4}, "colour_CIELAB": {"L*": 80, "a*": 0, "b*": 1, "C*": 1}, "sunlight_absorbed_by_an_opaque_piece_percent": 41, "daylight_through_a_10_nm_film_percent": 17, "width_of_hyperbolic_range_eV": 0.0, "absorption_of_a_small_sphere_in_water_um2_per_um3": {"400 to 700 nm": 11, "700 to 1350 nm": 3.6}, "mean_interband_ε2_from_800_to_2500_nm": 36}, "ground_state": {"method": "r²SCAN", "program": "dft", "energy_above_hull_meV_per_atom": 119, "magnetic_order": "ferrimagnetic"}, "notes_on_the_results": {"notes": ["The free electrons' plasma energy is 3.32 eV (3.3 along a, 3.9 along b and 2.6 along c). The plasmon is given for light polarised along b, where the crystal conducts best. That polarisation's ε₁ first rises through zero at 2.10 eV, but with an ε₂ of 20 that is too damped to count as a plasmon. The lowest zero that is sharp, or has little loss, is the plasmon at 11.06 eV.", "For light polarised along b, the ε₂ of the transitions between bands is already over 1 at 0.3 eV, the lowest energy that is looked at, so no onset is given. A clear window, in which it stays under 1 just above the plasmon, is looked for only where the plasmon lies under 5 eV.", "At 633 nm, by axis, ε is −1.5 + 27i along a, −2.0 + 21i along b and 14 + 30i along c. Depending on the polarisation, it reflects 59% along a, 56% along b and 56% along c, a contrast of 4 points by the unrounded values.", "The absorption of a small sphere of it in water has no strong, clear peak between 0.5 and 5 eV, but rises to 71 μm² per μm³ by 5 eV. The sphere's plasmon needs ε₁ near −3.5 and a small ε₂.", "From 0.40 eV to 2.93 eV, ε₁ is negative for one polarisation and positive for another. But to count as hyperbolic it has to be larger in size than ε₂ in both, and no such range is 0.05 eV wide. Within that stretch it comes nearest at 0.45 eV, where ε is 2.4 + 49i along a, −21 + 85i along b and 7.6 + 27i along c.", "The remaining notes are on the crystal's structure and ground state.", "The crystal lies 119 meV per atom above another structure of this formula, one from our own calculations in space group I4/mmm.", "Its opposed Mn moments are equal, as in an antiferromagnet, and it counts as ferrimagnetic only because no symmetry relates their sites."]}, "run_times": {"this_property": ["r²SCAN single point with independent-particle optics (4 atoms, 3,744 k-points, 1,872-point k-mesh for the optics, 68 bands, k·p interpolation between the k-points, spin-polarised): 66 s on 16 vCPUs (AMD EPYC)."]}}